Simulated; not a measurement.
{"formula": "SrCa2WN4", "space_group": "Pmn2_1", "property": "effective masses", "method": {"name": "r²SCAN without spin–orbit coupling or phonons, as the bare bands' conductivity masses, averaged over each edge's carriers at 300 K", "program": "The DFT code and BoltzTraP2 26.3.1", "known_error": "In our tests against HSE06 with spin–orbit coupling, r²SCAN's mean masses were 8% off for the electrons of 12 semiconductors and 13% off for the holes of nine, which were mostly too light."}, "notes": ["A carrier's mass is the harmonic mean over directions.", "The distance to the next band is the least at one k-point, among the states within 0.1 eV of the edge.", "Coordinates of k are in the reciprocal axes of the conventional cell.", "The remaining notes are on the crystal's structure and ground state.", "The gap in r²SCAN is typically 20 to 30% too narrow, by our tests."], "caution": "The crystal's structure or ground state is in some doubt; see the notes after the results.", "structure": {"cell": {"a": 7.8, "b": 6.479, "c": 5.544}, "sites": [["Sr", "2a", 0, 0.1552, 0], ["Ca", "4b", 0.245, 0.3265, 0.4922], ["W", "2a", 0, 0.8149, 0.4651], ["N", "2a", 0, 0.1023, 0.5287], ["N", "2a", 0, 0.7974, 0.1324], ["N", "4b", 0.2031, 0.6826, 0.5658]], "relaxed_in": "r²SCAN", "starting_structure": "a calculated one from the Alexandria database"}, "values": {"electron_mass_mₑ": 0.93, "electron_masses_by_direction_mₑ": {"along b": 0.89, "along c": 0.95, "along a": 0.97}, "electron_density_of_states_mass_mₑ": 1.4, "effective_density_of_conduction_states_at_300_K_per_cm3": 4.2e+19, "conduction_bottom_at": "near k = (0, 0.14, 0)", "distance_to_the_next_conduction_band_eV": 0.06, "hole_mass_mₑ": 2.9, "hole_masses_by_direction_mₑ": {"along a": 2.1, "along c": 2.4, "along b": 7.0}, "hole_density_of_states_mass_mₑ": 3.3, "effective_density_of_valence_states_at_300_K_per_cm3": 1.5e+20, "valence_top_at": "Γ", "distance_to_the_next_valence_band_eV": 0.0}, "ground_state": {"method": "r²SCAN", "program": "dft", "energy_above_hull_meV_per_atom": 18, "magnetic_order": "none"}, "notes_on_the_results": {"notes": ["The remaining notes are on the crystal's structure and ground state.", "The crystal lies 18 meV per atom above another structure of this formula, a measured one (COD 7222546) in space group Pbca."]}, "run_times": {"this_property": ["r²SCAN single point with band energies, 2 runs (16 atoms, 36 k-points): 22 s (bands at 21 k-points) and 28 s (bands at 45 k-points) on 4 vCPUs (AMD EPYC).", "r²SCAN single point with band energies, 4 runs (16 atoms, 36 k-points): from 17 s (bands at 242 k-points) to 29 s (bands at 189 k-points) on 16 vCPUs (AMD EPYC), summing to 86 s.", "BoltzTraP2, band interpolation and Boltzmann transport (16 atoms, 8 bands, 473 irreducible k-points): 14 s on 4 vCPUs (AMD EPYC).", "Together these used 27 vCPU-minutes."]}}